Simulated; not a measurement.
{"formula": "Ti2TaP2", "space_group": "P4/mbm", "property": "orbital make-up of the electronic states", "method": {"name": "r²SCAN, with Löwdin's projections of the states", "program": "our DFT code", "known_error": "In our tests on 61 crystals, our DFT code and VASP agreed within 0.05 eV on a centre and 1 point on a share nine times in ten, but another choice of orbitals often changes a share by 10 to 60% of itself, and typically moves a centre by 0.1 eV, or by 0.3 for an early metal's d and 0.7 for a metal's p."}, "notes": ["Our DFT code projects the states on free atoms' orbitals, made orthogonal by Löwdin's method, and our own script averages over energy, so counts and shares are approximate.", "A shell's centre is the mean energy of the middle 80% of its filled states, over all its element's atoms, and its marks are the means around their 10% and 90% points. Its count includes its share of the bonds, so a formally empty shell has one too.", "Energies are from the Fermi level, and states are counted down to −17 eV. A shell may have gaps between its marks, so its centre is a mean and needn't be a level. Weight in a distant band can pull a mark far out, and the centre too.", "Densities of states are of both spins, and are converged to about 5%, except beside narrow peaks and in dips. Those at the Fermi level are averaged over about 0.1 eV, so beside a steep edge they take in its tail.", "The rest of the states lies in shells that aren't named, such as most elements' outer s, or in no orbital, as between the atoms. Most metals' empty p shells aren't projected on, so their neighbours' counts and shares take in part of that weight.", "These states are calculated without spin–orbit coupling, which would split Ta 5d."], "structure": {"cell": {"a": 6.578, "c": 3.379}, "sites": [["Ti", "4g", 0.1565, 0.6565, 0], ["Ta", "2b", 0, 0, 0.5], ["P", "4h", 0.3591, 0.8591, 0.5]], "relaxed_in": "r²SCAN", "starting_structure": "a calculated one from the Alexandria database"}, "values": {"filled_shells": {"Ti 3d": {"electrons_per_atom": 3.0, "centre_eV": -2.57, "lower_mark_eV": -6.9, "upper_mark_eV": -0.5}, "Ta 5d": {"electrons_per_atom": 4.3, "centre_eV": -2.73, "lower_mark_eV": -7.3, "upper_mark_eV": -0.6}, "P 3p": {"electrons_per_atom": 3.7, "centre_eV": -4.99, "lower_mark_eV": -7.2, "upper_mark_eV": -2.6}}, "states_at_the_fermi_level_per_eV_per_atom": 0.56, "mean_states_per_eV_per_atom_in_ranges_from_the_fermi_level": {"−1.5 to 0 eV": 0.54, "−0.3 to 0 eV": 0.62, "0 to 0.3 eV": 0.53, "0 to 1.5 eV": 0.74}, "shares_at_the_fermi_level_percent": {"Ti 3d": 53, "Ta 5d": 31, "P 3p": 9, "the rest": 8}, "states_at_the_fermi_level_per_eV_per_atom_of_its_element": {"Ti 3d": 0.73, "Ta 5d": 0.87, "P 3p": 0.12}}, "ground_state": {"method": "r²SCAN", "program": "our DFT code", "energy_above_hull_meV_per_atom": 72, "magnetic_order": "none"}, "notes_on_the_results": {"notes": ["Within 1.5 eV of the Fermi level the density of states, per eV and atom and averaged over about 0.1 eV, is highest (1.08) at the upper end of that range. Within 1.5 eV of the Fermi level it is lowest (0.25) at −0.45 eV."]}, "run_times": {"this_property": ["Our DFT code, r²SCAN single point with density of states (10 atoms, 396 k-points, 1,900-point k-mesh for the density of states): 25 s on 16 vCPUs (Intel Xeon)."]}}